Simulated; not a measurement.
{"formula": "LiHf2VF11", "space_group": "C2/m", "property": "altermagnetism and spin splitting", "method": {"name": "r²SCAN+U (U = 1 eV on V)", "program": "dft", "known_error": "Its classing of a given order agreed with a second analysis for all 137 antiferromagnets in our tests, so it is as sure as the calculated order and structure."}, "notes": ["In the calculated order, spins are opposed in all of the V–V pairs at 5.54 Å and in none at 6.64 Å. The real crystal's pattern can be another.", "The values leave out spin–orbit coupling.", "The remaining notes are on the crystal's structure and ground state.", "In our tests on five chlorides and bromides, the gap in r²SCAN with a U was up to 1.5 eV too narrow. We have tested no fluoride, whose gap may be several eV too narrow.", "r²SCAN+U can choose the wrong magnetic order, or give one to a crystal that really has none."], "structure": {"cell": {"a": 8.874, "b": 6.64, "c": 7.778, "beta": 116.84}, "sites": [["Li", "2a", 0, 0, 0], ["Hf", "4i", 0.4886, 0, 0.2256], ["V", "2c", 0, 0, 0.5], ["F", "2d", 0, 0.5, 0.5], ["F", "4g", 0, 0.3255, 0], ["F", "4i", 0.2396, 0, 0.0985], ["F", "4i", 0.2594, 0, 0.6438], ["F", "8j", -0.0038, 0.2052, 0.2972]], "relaxed_in": "r²SCAN+U (U = 1 eV on V)", "starting_structure": "a guess, made by putting other elements into another crystal's structure, and relaxing or resizing it with learned potentials"}, "values": {"is_altermagnet": false, "largest_spin_moment_within_a_sphere_μB": 2.26}, "ground_state": {"method": "r²SCAN+U", "program": "dft", "energy_above_hull_meV_per_atom": 1, "magnetic_order": "antiferromagnetic"}, "notes_on_the_results": {"notes": ["It isn't an altermagnet, since a translation takes one spin's atoms to the other's, which makes the two spins' bands the same at every k-point. None of the orders that were searched is one."]}}